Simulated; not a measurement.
{"formula": "Ba4PtTi2O10", "space_group": "Cmce", "property": "lattice thermal conductivity", "of": {"temperature_K": 600}, "method": {"name": "the phonons' Boltzmann equation with three-phonon, four-phonon and isotope scattering, and wave-like tunnelling between branches, on forces from r²SCAN", "program": "The DFT code, phono3py 4.13 and FourPhonon 1.3, with our own scripts for the force constants", "known_error": "In our test of r²SCAN near 300 K on 7 crystals with such strongly damped phonons, it was typically a factor of 1.4 from the measured value, and mostly too low."}, "notes": ["The crystal is taken as perfectly ordered, and any mixing of its elements on one kind of site, as in a solid solution, would usually lower the conductivity, and greatly if their masses differ widely.", "The conductivity is a mean over directions, for the perfect lattice as it is at 0 K, whether or not that survives to this temperature.", "The force constants were fitted to the forces in 44 randomly displaced supercells, with Born charges found by perturbation theory with r²SCAN.", "The strongest bonds set the cubic forces' share, which says little of a loosely held atom.", "The carriers' medians are weighted by the heat that each mode carries, and that of the free path needn't be the product of the other two. These medians follow whichever modes still carry the heat, so more scattering can raise them.", "Branches are counted from the lowest at each wavevector.", "The phonons' mesh has 162 wavevectors, and a listed mode's share of the heat is that of all its equivalent wavevectors together. The modes nearest Γ also stand for the longer waves that the mesh misses, so their shares, and those of the lowest frequencies, depend on the mesh. The four-phonon rates are sampled at random, so the lifetime and share of a mode that is scattered mostly that way can be far off.", "Tunnelling between branches is in the conductivity, and is left out of the shares of the heat and of the medians.", "The grains' walls are taken to scatter every phonon. The values by axis within one grain have the bulk crystal's tunnelling.", "An element's sites are numbered in the order in which the structure lists them.", "Wavevectors q are in the reciprocal axes of the conventional cell.", "The values leave out spin–orbit coupling.", "The remaining notes are on the crystal's structure and ground state.", "In our tests on compounds of Rh, Ir, Pd, Pt or Au with oxygen or a halogen, the gap in r²SCAN was typically 30 to 50% narrower than HSE06's, which may itself be too wide.", "With spin–orbit coupling a gap in r²SCAN is usually too narrow, so it needn't be nearer the real one than the gap without."], "caution": "Some of these results are doubtful; see the notes after them.", "structure": {"cell": {"a": 5.786, "b": 13.403, "c": 13.134}, "sites": [["Ba", "8f", 0, 0.0306, 0.3593], ["Ba", "8f", 0, 0.2346, 0.1049], ["Pt", "4a", 0, 0, 0], ["Ti", "8f", 0, 0.1368, 0.8444], ["O", "8e", 0.25, 0.3767, 0.25], ["O", "8f", 0, 0.0352, 0.151], ["O", "8f", 0, 0.2302, 0.351], ["O", "16g", 0.2251, 0.1095, 0.9615]], "relaxed_in": "r²SCAN", "starting_structure": "a calculated one from the Materials Project"}, "values": {"conductivity_W_per_m_K": 1.3, "conductivity_by_axis_W_per_m_K": {"a": 1.5, "b": 0.94, "c": 1.3}, "isotopically_pure_conductivity_W_per_m_K": 1.3, "conductivity_in_100_nm_grains_W_per_m_K": 1.2, "conductivity_by_axis_within_one_100_nm_grain_W_per_m_K": {"a": 1.4, "b": 0.88, "c": 1.2}, "frequency_below_which_heat_is_carried_in_100_nm_grains_cm-1": {"50%": 65, "90%": 460}, "percent_of_heat_by_the_lowest_three_branches_in_100_nm_grains": 43, "lattice_thermal_diffusivity_mm2_per_s": 0.48, "isochoric_heat_capacity_MJ_per_m3_K": 2.61, "heat_carriers": {"median_free_path_nm": 4.8, "median_speed_km_per_s": 2.4, "median_lifetime_ps": 2.1, "percent_of_heat_capacity_that_carries_half_the_heat": 0.86}, "frequency_below_which_heat_is_carried_cm-1": {"50%": 53, "90%": 429}, "percent_of_heat_by_frequency_cm-1": {"0 to 100": 68, "100 to 200": 10, "200 to 300": 5, "300 to 400": 6, "400 to 500": 3, "500 to 600": 4, "over 600": 4}, "percent_of_heat_by_branch": {"1": 18, "2": 20, "3": 10, "4": 3, "5": 3, "6": 2, "7 to 102": 44}, "modes_that_carry_the_most_heat": [{"branch": 3, "at": "q = (1/9, 0, 0)", "equivalent_wavevectors": 2, "frequency_cm-1": 34, "speed_km_per_s": 5.0, "lifetime_ps": 9.2, "percent_of_heat": 4.6}, {"branch": 2, "at": "q = (1/9, 0, 0)", "equivalent_wavevectors": 2, "frequency_cm-1": 16, "speed_km_per_s": 2.5, "lifetime_ps": 26, "percent_of_heat": 3.2}, {"branch": 1, "at": "q = (1/9, 0, 0)", "equivalent_wavevectors": 2, "frequency_cm-1": 16, "speed_km_per_s": 2.6, "lifetime_ps": 20, "percent_of_heat": 2.6}, {"branch": 1, "at": "q = (0, 0, 1/3)", "equivalent_wavevectors": 2, "frequency_cm-1": 22, "speed_km_per_s": 2.6, "lifetime_ps": 12, "percent_of_heat": 2.4}, {"branch": 2, "at": "q = (0, 0, 1/3)", "equivalent_wavevectors": 2, "frequency_cm-1": 24, "speed_km_per_s": 2.8, "lifetime_ps": 9.6, "percent_of_heat": 2.4}, {"branch": 1, "at": "q = (0, 1/3, 0)", "equivalent_wavevectors": 2, "frequency_cm-1": 21, "speed_km_per_s": 2.5, "lifetime_ps": 12, "percent_of_heat": 2.3}, {"branch": 2, "at": "q = (0, 1/3, 0)", "equivalent_wavevectors": 2, "frequency_cm-1": 24, "speed_km_per_s": 2.7, "lifetime_ps": 10, "percent_of_heat": 2.2}, {"branch": 1, "at": "q = (1/9, 1/3, 1/3)", "equivalent_wavevectors": 8, "frequency_cm-1": 34, "speed_km_per_s": 2.3, "lifetime_ps": 4.8, "percent_of_heat": 2.2}], "heat_capacity_weighted_anharmonic_linewidth_percent_of_frequency": 6.4, "cubic_forces_at_classical_thermal_displacements_percent_of_harmonic": 22, "four_phonon_percent_of_heat_carrying_phonons_scattering": 22, "tunnelling_percent_of_conductivity": 44}, "ground_state": {"method": "r²SCAN", "program": "dft", "energy_above_hull_meV_per_atom": 0, "magnetic_order": "none"}, "notes_on_the_results": {"notes": ["The conductivity would be 20% higher without four-phonon scattering, and unchanged in the relaxation-time approximation.", "Our own correction for the longest sound waves, which phono3py's mesh samples poorly, gives 8% of the conductivity.", "Tunnelling isn't calculated again for the mean values without four-phonon scattering, with one isotope of each element and in grains, but is held at 0.56 W/(m K).", "By the fitted force constants, the lowest optical mode at Γ is 55 cm⁻¹, with 47% of its kinetic energy on Ba (35% on Ba2 and 12% on Ba1), 24% on O (13% on O3) and 23% on Pt; and the lowest mode of the waves that double the cell, at q = (0, 0, 1/2), is 33 cm⁻¹, moving the atoms mostly along a, with 58% of its kinetic energy on Ba (29% on Ba2 and 29% on Ba1), 16% on Pt, 16% on O and 10% on Ti. Under 40 cm⁻¹ the fit can be off by tens of cm⁻¹, and can hide a weak instability.", "At 600 K its phonons are strongly damped. Heat then also shifts their frequencies, which is left out, and can change the value by a third or more.", "A separate calculation of its harmonic spectrum, by frozen waves, found no imaginary mode at its own wavevectors.", "The remaining notes are on the crystal's structure and ground state.", "The ground state's band edges weren't searched for again with spin–orbit coupling, so its gap with that may be too wide."]}, "run_times": {"this_property": ["Drawing of randomly displaced supercells: 2 s on 4 vCPUs (AMD EPYC).", "r²SCAN single point, 48 runs: from 12 s (102 atoms, 2 k-points) to 69 s (170 atoms, 4 k-points) on 16 vCPUs (AMD EPYC), summing to 23 min.", "r²SCAN DFPT permittivity and Born charges with their ground state (34 atoms, 30 k-points, further k-points of its own for the field's response): 55 s on 16 vCPUs (AMD EPYC).", "phono3py and FourPhonon, phonon Boltzmann transport with three-phonon scattering and randomly sampled four-phonon processes, after a fit of force constants to given forces (34 atoms, 162 three-phonon q-points): 6.8 min on 16 vCPUs (Intel Xeon).", "Together these used 8.3 vCPU-hours."]}}